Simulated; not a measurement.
{"property": "formation energy and charge levels of a defect in a 2D semiconductor or insulator", "host": "monolayer PtS₂ (1T)", "formula": "PtS2", "defect": "H on a site of S", "symbol": "H_S", "series": ["Atoms on a site of S, in monolayer PtS₂, with what is put in changing", "Monolayers with H on the site of an anion, with the host changing"], "method": "Plane-wave PAW DFT in our DFT code, on a free-standing monolayer that repeats only in its plane, with no symmetry and no vibrations. r²SCAN+rVV10 made 68 rough relaxations in a cell of 36 sites at one k-point, from different sites, remade bonds, random moves and net spins, and from the lowest neutral shapes among 120 relaxations in the learned potential PET-MAD and in another. r²SCAN+rVV10 relaxed the lowest few at each charge in the main cell of 75 sites at Γ, and HSE06, which has no dispersion here, relaxed the lowest few of those, and each charge's shape at the next. r²SCAN+rVV10 also tried HSE06's lowest. rev-vdW-DF2 relaxed only r²SCAN+rVV10's lowest, or failing that HSE06's. Each of these three functionals has its own lattice, which is held. Forces were brought under 0.025 eV/Å. The charges from −2 to +2 were tried. The screened hybrid is a single point on HSE06's structure. It is r²SCAN with a share of exact exchange that follows the sheet's calculated screening, from 7% at short range to 100% at long range. Spin–orbit coupling is only in the values that name it, which are single points with any moment along the normal. Each listed charge's lowest state in the main cell was tested by our DFT code's search for lower electronic states. A charged cell is corrected to a lone defect by our own form of the dielectric-slab correction (after Komsa and others, Phys. Rev. X 4, 031044), with r²SCAN+rVV10's static polarisabilities and the far atoms' potentials. The large cell has 192 sites.", "lab_check_and_known_error": "This kind missed its lab check for levels, sites and ionisation energies, and passed it for the type of doping. The levels were measured by tunnelling in Mo and W dichalcogenides on substrates, while these sheets are free, and are themselves uncertain by 0.1 to 0.35 eV. With spin–orbit shifts added, HSE06's one-electron levels missed 21 measured depths by 0.30 eV on average (14% of the gap, against a mark of 10%), mostly by being shallower, and ordered 87% of clearly different pairs rightly. Its charge transition levels missed 12 by 0.29 eV (15%), the screened hybrid's by 0.27 (14%), and both ordered only 55% rightly. HSE06 had the measured type of doping in 24 of 26 cases, and the site, shape or spin in 10 of 14, some of them measured on thicker crystals, and two hosts' ionisation energies missed by 3% on average. Before doubtful measurements were set aside those were 25 of 29, 10 of 15 and, for three hosts, 6%. No formation energy was checked against a measurement. In r²SCAN+rVV10, and mostly in Mo and W dichalcogenides, a cell about twice as large moved formation energies and levels by 0.02 eV on average (under 1% of the mean energy or gap), though a shallow carrier's can move by 0.2. In that functional VASP repeated 49 formation energies to 0.02 eV on average (0.7% of their mean size), and 99 levels to under 0.01 eV (0.3% of the gap). In 59 cases from across this kind, a search with three times the starts found an HSE06 state that was over 0.1 eV lower (4% of a typical gap) at 10 of 195 charges, by up to 0.85 eV, though at none in a Mo or W dichalcogenide.", "definitions": "A defect counts as named while its guests stay near their sites and no other atom leaves its own by most of a bond. Other defects of the same atoms, such as swaps, weren't searched in full. Charge transition levels are thermodynamic, between the lowest shapes and spins found at each charge, and include the weakly screened energy of charging a sheet in vacuum. Of the band gaps, only the screened hybrid's and G₀W₀'s have that energy too, so a level just beyond another method's edge (a negative depth) can be inside a free sheet's gap. The screened hybrid's depths can be a few tenths of an eV too large, as its gap is mostly wider than G₀W₀'s and lacks spin–orbit coupling. A substrate or a dielectric would narrow the gap, and make donors and acceptors shallower. A carrier spreads over the cell if its mean weight on the outer half of the atoms is over 60% of that on all. A charge that is only such a carrier isn't counted, and a method that doesn't hold a charge has no value for its levels. A defect that is positive at mid-gap acts as a donor, and one that is negative as an acceptor, while a neutral one may still be a deep trap. There two charges are given where a level lies within 0.1 eV, and a neutral defect's spread carrier counts as given up. The screening length is 2π times the in-plane polarisability. One-electron levels are Kohn–Sham eigenvalues above that method's valence band, aligned by the far atoms with no charge correction. They're among the ten bands on either side of the last filled one, less those that spread over the cell. Without spin or spin–orbit coupling each holds two electrons. HSE06's solid reservoirs have r²SCAN+rVV10's cells, which are scaled to its own minimum unless they hold layers, chains or molecules. In a limit that is rich in one of the host's elements, the monolayer sets the other's, and no further compound is considered. A method in which the monolayer is unstable against its elements has no such limits. Heights count from the bent sheet, and nearest atoms are in Å from the defect's middle, with z along the normal. Moments are Hirshfeld's. A small v is a vacancy.", "notes": ["HSE06 suits metals poorly, so its formation energies that rest on metallic Pt are less sure, though the levels don't rest on that. In HSE06, r²SCAN+rVV10 and rev-vdW-DF2 that metal has a cohesion of about 4.9, 6.1 and 5.9 eV an atom.", "H_S(-1) has opposed moments in HSE06, which favours them, so it may be a broken-symmetry stand-in for the true spin state. Its largest moment is 0.4 μB there, and 0.3 in r²SCAN+rVV10.", "At the charge +2, r²SCAN+rVV10 didn't hold a further hole at the defect.", "In HSE06 the level to the charge -2 lies well inside the conduction band, and isn't listed."], "host_values": {"lattice_constants_Å": {"HSE06": [3.525], "r²SCAN+rVV10": [3.524], "rev-vdW-DF2": [3.551]}, "bonds_in_HSE06_Å": {"Pt–S": [2.38]}, "band_gap_eV": {"HSE06": 2.69, "screened hybrid": 3.16, "r²SCAN+rVV10": 2.06, "rev-vdW-DF2": 1.76, "r²SCAN+rVV10 with spin–orbit coupling": 2.02, "G₀W₀ from r²SCAN, on HSE06's structure": 3.03}, "valence_band_from_the_vacuum_eV": {"HSE06": -7.02, "screened hybrid": -7.26, "r²SCAN+rVV10": -6.68, "rev-vdW-DF2": -6.56, "r²SCAN+rVV10 with spin–orbit coupling": -6.6}, "static_screening_length_in_r²SCAN+rVV10_Å": 37.1, "carriers_trapped_by_the_perfect_sheet": {"about": "In the same cells and methods, the sheet with no defect was searched for a pair of holes or of electrons that traps itself, from joined atoms and broken bonds, and in HSE06 for a single carrier, from a few distortions. A positive depth means that they are lower trapped than in the band, and a negative one that the state is metastable. No barrier to trapping was calculated, and none of this was checked against a measurement.", "states": [{"carriers": "an electron", "structure_in_HSE06": "No bond is made or broken. The largest moment is 0.37 μB, on Pt.", "transition": "(0/-1)", "below_the_conduction_band_eV": {"HSE06": -0.29, "screened hybrid": 0.0}}, {"carriers": "a hole", "structure_in_HSE06": "No bond is made or broken. The largest moment is 0.27 μB, on S.", "transition": "(+1/0)", "above_the_valence_band_eV": {"HSE06": -0.38}}]}, "formation_energy_eV_per_formula_unit": {"HSE06": -1.43, "r²SCAN+rVV10": -1.1, "rev-vdW-DF2": -0.99}}, "formation_energy_when_neutral_eV": {"from H₂ gas and α-S": {"HSE06": 1.98, "r²SCAN+rVV10": 2.0, "rev-vdW-DF2": 1.92, "r²SCAN+rVV10 in the large cell": 2.05}, "on the two limits": "They are lower bounds, since a guest's own compounds with the host's elements may form first, which can raise them by several eV.", "Pt-rich, with H from H₂ gas": {"HSE06": 1.26, "r²SCAN+rVV10": 1.45, "rev-vdW-DF2": 1.43}, "S-rich, with H from H₂ gas": {"HSE06": 1.98, "r²SCAN+rVV10": 2.0, "rev-vdW-DF2": 1.92}}, "charge_with_the_Fermi_level_at_mid_gap": {"HSE06": "0", "screened hybrid": "0", "r²SCAN+rVV10": "0", "rev-vdW-DF2": "0"}, "charges_stable_within_the_gap": {"HSE06": [1, 0, -1], "screened hybrid": [1, 0, -1]}, "charge_transition_levels": [{"transition": "(+1/0)", "from_the_vacuum_eV": {"HSE06": -6.04, "screened hybrid": -6.07, "r²SCAN+rVV10": -6.01, "rev-vdW-DF2": -6.02, "r²SCAN+rVV10 with spin–orbit coupling": -6.03, "r²SCAN+rVV10 in the large cell": -6.0}, "above_the_valence_band_eV": {"HSE06": 0.98, "screened hybrid": 1.2, "r²SCAN+rVV10": 0.67, "rev-vdW-DF2": 0.55, "r²SCAN+rVV10 with spin–orbit coupling": 0.57, "r²SCAN+rVV10 in the large cell": 0.68}, "below_the_conduction_band_eV": {"HSE06": 1.71, "screened hybrid": 1.96, "r²SCAN+rVV10": 1.39, "rev-vdW-DF2": 1.21, "r²SCAN+rVV10 with spin–orbit coupling": 1.44, "r²SCAN+rVV10 in the large cell": 1.38}}, {"transition": "(0/-1)", "from_the_vacuum_eV": {"HSE06": -5.24, "screened hybrid": -5.24, "r²SCAN+rVV10": -5.13, "rev-vdW-DF2": -5.1, "r²SCAN+rVV10 with spin–orbit coupling": -5.11, "r²SCAN+rVV10 in the large cell": -5.13}, "above_the_valence_band_eV": {"HSE06": 1.78, "screened hybrid": 2.03, "r²SCAN+rVV10": 1.55, "rev-vdW-DF2": 1.46, "r²SCAN+rVV10 with spin–orbit coupling": 1.49, "r²SCAN+rVV10 in the large cell": 1.55}, "below_the_conduction_band_eV": {"HSE06": 0.91, "screened hybrid": 1.13, "r²SCAN+rVV10": 0.52, "rev-vdW-DF2": 0.3, "r²SCAN+rVV10 with spin–orbit coupling": 0.53, "r²SCAN+rVV10 in the large cell": 0.52}}], "agreement_of_the_methods": "HSE06, r²SCAN+rVV10 and rev-vdW-DF2 agree on the sign of the formation energy from the elements, and span 0.08 eV, or 4% of the largest. HSE06, screened hybrid, r²SCAN+rVV10 and rev-vdW-DF2 agree on its charge at mid-gap. From the vacuum, the 4 functionals' (+1/0) levels span 0.06 eV, or 2% of HSE06's gap. From the vacuum, the 4 functionals' (0/-1) levels span 0.14 eV, or 5% of HSE06's gap.", "states": [{"charge": 1, "method": "HSE06", "net_spin_μB": 0, "structure": "One H lies 0.50 Å inwards and 0.34 Å sideways from a site of S, with 2 Pt at 1.90 and 1.94 Å. From it, that site's other neighbours are 1 Pt at 2.47 Å.", "Bader_charges_e": ["H -0.17"], "one_electron_levels_in_the_gap_eV": {"HSE06": ["1.94: empty, 53% on S, 42% on Pt, 5% on H", "1.98: empty, 55% on S, 38% on Pt, 7% on H"], "r²SCAN+rVV10 with spin–orbit coupling": ["1.16 (×2): empty", "1.35 (×2): empty"]}, "charge_correction_eV": 0.78, "nearest_atoms": ["H 0.00 0.00 0.67", "Pt -0.24 -1.73 -0.09", "Pt 1.40 1.10 -0.09", "Pt -2.02 1.19 -0.11", "S 1.53 -0.86 -1.38", "S -2.05 -0.82 -1.33", "S -0.29 2.21 -1.33", "S 1.48 -2.79 1.17", "S 3.18 0.15 1.17", "S 1.41 3.14 1.19", "S -1.99 -2.76 1.19", "S -2.02 3.18 1.18", "S -3.75 0.19 1.18"], "next_states_found": [{"higher_by_eV": {"HSE06": 0.0}, "net_spin_μB": 0, "structure": "One H lies 0.45 Å inwards and 0.35 Å sideways from a site of S, with 1 Pt at 1.75 Å. From it, that site's other neighbours are 2 Pt at 2.31 and 2.33 Å."}]}, {"charge": 0, "method": "HSE06", "net_spin_μB": 1, "structure": "One H lies 0.24 Å inwards and 0.71 Å sideways from a site of S, with 1 Pt at 1.59 Å. From it, that site's other neighbours are 2 Pt at 2.62 and 2.70 Å.", "largest_moments_μB": ["Pt 0.37", "S 0.35", "S 0.06"], "Bader_charges_e": ["H -0.07"], "one_electron_levels_in_the_gap_eV": {"HSE06": ["0.88: up, filled, 58% on S, 37% on Pt", "1.90: up, empty, 53% on S, 44% on Pt", "0.02: down, filled, 78% on S, 21% on Pt", "1.82: down, empty, 53% on S, 41% on Pt, 5% on H", "2.48: down, empty, 53% on S, 44% on Pt"], "r²SCAN+rVV10 with spin–orbit coupling": ["0.04 (×2): filled", "0.84: filled", "1.24: empty", "1.33: empty", "1.71: empty"]}, "nearest_atoms": ["H 0.00 0.00 0.98", "Pt -1.10 0.65 0.03", "Pt 0.62 -2.34 -0.04", "Pt 2.40 0.68 -0.06", "S -1.14 -1.34 -1.23", "S 0.63 1.67 -1.21", "S -2.90 -0.33 1.23", "S -1.12 2.70 1.22", "S 2.38 -1.34 -1.25", "S 2.39 -3.31 1.23", "S -1.12 -3.33 1.24", "S 2.42 2.69 1.18", "S 4.15 -0.30 1.18"]}, {"charge": -1, "method": "HSE06", "net_spin_μB": 0, "structure": "One H lies 0.22 Å inwards and 0.80 Å sideways from a site of S, with 1 Pt at 1.56 Å. From it, that site's other neighbours are 2 Pt at 2.75 Å.", "largest_moments_μB": ["Pt -0.39", "Pt 0.39", "S 0.35", "S -0.35"], "Bader_charges_e": ["H -0.03"], "one_electron_levels_in_the_gap_eV": {"HSE06": ["0.05: up, filled, 75% on S, 24% on Pt", "0.08: up, filled, 72% on S, 27% on Pt", "0.11: up, filled, 72% on S, 26% on Pt", "0.92: up, filled, 58% on S, 38% on Pt", "2.49: up, empty, 53% on S, 45% on Pt", "0.05: down, filled, 75% on S, 24% on Pt", "0.08: down, filled, 72% on S, 27% on Pt", "0.11: down, filled, 72% on S, 26% on Pt", "0.92: down, filled, 58% on S, 38% on Pt", "2.49: down, empty, 53% on S, 45% on Pt"], "r²SCAN+rVV10 with spin–orbit coupling": ["0.06 (×2): filled", "0.10 (×2): filled", "0.21 (×2): filled", "0.90: filled", "0.98: filled", "1.77: empty", "1.83: empty"]}, "charge_correction_eV": 0.79, "nearest_atoms": ["H 0.00 0.00 1.01", "Pt 0.00 -1.24 0.06", "Pt -1.76 1.83 -0.04", "Pt 1.76 1.83 -0.04", "S 1.72 -0.21 -1.17", "S -1.73 -0.21 -1.17", "S 1.77 -2.27 1.24", "S -1.77 -2.27 1.24", "S 0.00 2.81 -1.22", "S 3.50 0.82 1.20", "S -3.51 0.82 1.20", "S -1.76 3.85 1.18", "S 1.76 3.85 1.18"], "next_states_found": [{"higher_by_eV": {"HSE06": 0.05}, "net_spin_μB": 2, "structure": "One H lies 0.23 Å inwards and 0.77 Å sideways from a site of S, with 1 Pt at 1.57 Å. From it, that site's other neighbours are 2 Pt at 2.72 Å."}]}], "lowest_neutral_shapes_of_the_search": [{"method": "r²SCAN+rVV10, roughly, in the small cell", "above_the_lowest_eV": 0.0, "net_spin_μB": 1, "structure": "One H lies 0.23 Å inwards and 0.73 Å sideways from a site of S, with 1 Pt at 1.59 Å. From it, that site's other neighbours are 2 Pt at 2.67 and 2.69 Å."}, {"method": "r²SCAN+rVV10, roughly, in the small cell", "above_the_lowest_eV": 2.43, "net_spin_μB": 1, "structure": "One Pt lies 1.08 Å along the normal and 0.32 Å sideways from a site of Pt, with 3 S at 2.23 (×2) and 2.27 Å and 1 Pt at 3.25 Å. From it, that site's other neighbours are 2 S at 3.40 and 3.55 Å. One H lies 0.48 Å inwards and 0.50 Å sideways from a site of S, with 1 Pt at 1.65 Å. From it, that site's other neighbours are 1 Pt at 2.34 Å. Those two sites are 2.39 Å apart."}], "run_times": ["r²SCAN+rVV10 single point in our DFT code (36 atoms): 13 s on 4 vCPUs (AMD EPYC).", "r²SCAN+rVV10 rough relaxations of the search, up to eight in turn, in our DFT code, 16 runs (36 atoms): 27 to 1,091 s each on 4 vCPUs (AMD EPYC, Intel Xeon).", "relaxations with a learned potential, and not DFT (36 atoms): 3 s on one shared H100.", "relaxations with the learned potential PET-MAD, and not DFT (36 atoms): 65 s on 16 vCPUs (Intel Xeon).", "r²SCAN+rVV10 single point in our DFT code, 6 runs (75 atoms): 23 to 133 s each on 16 vCPUs (AMD EPYC, Intel Xeon).", "r²SCAN+rVV10 relaxation in our DFT code, 9 runs (75 atoms): 39 to 418 s each on 16 vCPUs (AMD EPYC, AMD EPYC 9755, Intel Xeon).", "HSE06 single point in our DFT code (75 atoms): 15 s on one H200.", "HSE06 relaxation in our DFT code, 11 runs (75 atoms): 12 to 28 s each on one H100.", "HSE06 search for a lower electronic state in our DFT code, 5 runs (75 atoms): 27 to 34 s each on one H100.", "r²SCAN+rVV10 search for a lower electronic state in our DFT code, 6 runs (75 atoms): 179 to 367 s each on 16 vCPUs (AMD EPYC, Intel Xeon).", "screened hybrid single point in our DFT code (75 atoms): 20 s on one H200.", "screened hybrid single point with a search for a lower electronic state in our DFT code, 4 runs (75 atoms): 29 to 80 s each on one H100.", "rev-vdW-DF2 single point in our DFT code (75 atoms): 38 s on 16 vCPUs (AMD EPYC).", "rev-vdW-DF2 relaxation with a search for a lower electronic state in our DFT code, 4 runs (75 atoms): 54 to 419 s each on 16 vCPUs (AMD EPYC, Intel Xeon).", "r²SCAN+rVV10 spin–orbit single point in our DFT code (75 atoms): 12 s on one H200.", "r²SCAN+rVV10 spin–orbit single point with a search for a lower electronic state in our DFT code, 4 runs (75 atoms): 21 to 33 s each on one H100.", "r²SCAN+rVV10 single point in our DFT code (192 atoms): 13 s on one H200.", "r²SCAN+rVV10 relaxation in our DFT code, 4 runs (192 atoms): 23 to 27 s each on one H100."]}